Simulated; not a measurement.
{"formula": "Ag3(AsF6)F6", "space_group": "P-1", "property": "relaxed structure and formation energy", "method": {"name": "r²SCAN", "program": "dft", "known_error": "On oxides and halides in our tests, it missed measured formation enthalpies by 0.07 eV per atom and volumes by 1% on average. Its competing phases and elements may have used any of our builds. Put on one zero, their energies agreed within 0.13 meV per atom in nine of ten, but about one magnetic run in fifty ended in another state."}, "notes": ["The hull is built from a list of measured and predicted phases of these elements, in the same method. Most of those were relaxed by a learned potential and then loosely by DFT, which in a few left the potential's cell as it was.", "In our tests the cohesive energies of 22 transition metals missed by 0.4 eV per atom on average, and a compound carries its elements' errors in proportion.", "A label such as Ag1 counts that element's sites, in the structure's order.", "The formation energy is relative to fcc Ag, black As (not its usual form) and F₂ molecules.", "Our list of phases has no other structure of this formula, so none was compared.", "r²SCAN can choose the wrong magnetic order, or give one to a crystal that really has none."], "caution": "Some of these results are doubtful; see the notes after them.", "values": {"formation_energy_eV_per_atom": -1.655, "energy_above_hull_meV_per_atom": 0, "cohesive_energy_eV_per_atom": 3.03, "band_gap_eV": 0.24, "gap_is_direct": false, "least_direct_gap_eV": 0.34, "density_g_per_cm3": 4.61, "volume_Å3_per_atom": 14.1, "magnetic_order": "ferrimagnetic", "kind_of_order_is_decided_in_this_method": true, "net_moment_μB_per_formula_unit": 0.0, "dimensions_of_bonding": 3, "is_polar": false, "nearest_neighbours_Å": {"As–F": 1.72, "Ag–F": 1.92}, "neighbours": {"Ag1": "6 F (2 at 2.03, 2 at 2.13 and 2 at 2.31 Å) [AgF₆ octahedron, uneven bonds, angles 83 to 97°]", "Ag2": "6 F (2 at 2.04, 2 at 2.33 and 2 at 2.49 Å, the nearest two 180° apart) [AgF₆ octahedron, uneven bonds, angles 85 to 95°]", "Ag3": "6 F (2 at 1.92, 2 at 1.96 and 2 at 2.69 Å) [AgF₄ square]", "As": "6 F (2 at 1.72, 2 at 1.74 and 2 at 1.76 Å) [AsF₆ octahedron]", "F1 and F2": "2 Ag at 1.96 to 2.13 Å (132 to 147° apart)", "F3 and F4": "1 As at 1.72 to 1.74 Å and 1 Ag at 2.49 to 2.69 Å (As–F–Ag 123 to 139°)", "F5": "2 Ag at 1.92 and 2.31 Å (139° apart)", "F6": "1 As at 1.76 Å and 1 Ag at 2.33 Å (As–F–Ag 131°)"}, "shortest_distances_of_other_pairs_Å": {"Ag–Ag": 3.73}, "lowest_mixture_of_other_formulas": [{"formula": "Ag(AsF6)F", "space_group": "Pnma", "share_of_atoms": 0.562, "formation_energy_eV_per_atom": -1.969, "structure_is_from": "the Materials Project"}, {"formula": "Ag2F5", "space_group": "P-1", "share_of_atoms": 0.438, "formation_energy_eV_per_atom": -1.251, "structure_is_from": "the Materials Project"}], "energy_above_that_mixture_meV_per_atom": 0}, "structure": {"cell": {"a": 5.146, "b": 5.739, "c": 7.791, "alpha": 80.22, "beta": 84.95, "gamma": 86.46}, "sites": [["Ag", "1a", 0, 0, 0], ["Ag", "1b", 0, 0, 0.5], ["Ag", "1e", 0.5, 0.5, 0], ["As", "1h", 0.5, 0.5, 0.5], ["F", "2i", 0.1131, 0.9951, 0.7447], ["F", "2i", 0.169, 0.6541, 0.0746], ["F", "2i", 0.2568, 0.3619, 0.4177], ["F", "2i", 0.3044, 0.5094, 0.6903], ["F", "2i", 0.3517, 0.1951, 0.0625], ["F", "2i", 0.3663, 0.7788, 0.4095]], "relaxed_in": "r²SCAN", "before_relaxation": {"source": "a calculated one from the Alexandria database", "space_group": "P-1", "cell": {"a": 5.431, "b": 5.765, "c": 8.078, "alpha": 84.68, "beta": 87.59, "gamma": 88.5}, "sites": [["Ag", "1a", 0, 0, 0], ["Ag", "1b", 0, 0, 0.5], ["Ag", "1e", 0.5, 0.5, 0], ["As", "1h", 0.5, 0.5, 0.5], ["F", "2i", 0.0759, 0.9952, 0.7523], ["F", "2i", 0.1827, 0.6615, 0.0597], ["F", "2i", 0.2548, 0.3509, 0.4188], ["F", "2i", 0.3303, 0.5089, 0.6898], ["F", "2i", 0.3408, 0.1935, 0.0417], ["F", "2i", 0.3633, 0.7738, 0.4254]]}}, "notes_on_the_results": {"notes": ["DFT reaches this structure both by itself and after a learned potential has taken the relaxation's first steps. No distortion of lower symmetry was looked for, except any that an order of spins or orbitals brings, so the crystal may be unstable against one.", "The lowest orders that were compared lie within 1 meV per magnetic atom of each other, so in this method the crystal would order only below about 10 K, if at all, unless other pairs of spins couple more strongly.", "Through its 6 F, Ag1 shares corners with 6 Ag (Ag–F–Ag 132 to 147°). Through its 6 F, Ag2 shares corners with 2 Ag (Ag–F–Ag 147°) and 4 As. Through its 6 F, Ag3 shares corners with 4 Ag (Ag–F–Ag 132 to 139°) and 2 As. Through its 6 F, As shares corners with 6 Ag.", "Its opposed Ag moments are equal, as in an antiferromagnet, and it counts as ferrimagnetic only because no symmetry relates their sites.", "The band gap runs from the top of the valence bands at the zone-boundary point k = (0.5, 0.5, 0) in the spin of the negative moments to the bottom of the conduction bands at the zone-boundary point k = (0, 0, 0.5) in the other. The least direct gap within one spin lies at the zone-boundary point k = (0, 0, 0.5). Here k is in the reciprocal axes of the conventional cell.", "Without a U, the gap in r²SCAN of a compound with moments on an open d shell can be several times too narrow."]}, "run_times": {"relaxation_and_ground_state": ["The learned potential PET-MAD, first guess at the structure, which DFT may not use (16 atoms): 16 s on 4 vCPUs (AMD EPYC).", "r²SCAN single point, 42 runs: from 6 s (16 atoms, 90 k-points, light settings) to 93 s (32 atoms, 210 k-points, spin-polarised) on 16 vCPUs, summing to 16 min.", "r²SCAN relaxation, 10 runs: from 11 s (16 atoms, 64 k-points, 9 steps) to 2.5 min (32 atoms, 96 k-points, spin-polarised, 10 steps) on 16 vCPUs (AMD EPYC), summing to 10 min.", "r²SCAN single point (16 atoms, 36 k-points, spin-polarised): 84 s on 4 vCPUs (AMD EPYC).", "r²SCAN single point, 6 runs (spin-polarised): from 22 s (16 atoms, 48 k-points) to 2.5 min (32 atoms, 48 k-points, light settings) on 16 vCPUs (AMD EPYC), summing to 8.0 min.", "r²SCAN single point with band energies, 5 runs (16 atoms, 192 k-points, spin-polarised): from 24 s (bands at 15 k-points) to 37 s (bands at 305 k-points) on 16 vCPUs (AMD EPYC), summing to 2.3 min.", "Together these used 10 vCPU-hours."]}}